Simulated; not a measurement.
{"formula": "PbSnTe2", "space_group": "R-3m", "property": "point defect", "of": {"defect": "Pb vacancy"}, "method": {"name": "HSE06 supercell at one k-point, with the atoms held where r²SCAN+rVV10 left them after a search in PBEsol, and corrected for its size", "program": "VASP 6.6.1, with our DFT code for the band gap and the permittivities, and pydefect 0.10.1 for the correction", "known_error": "This sort of defect wasn't checked systematically, but donors' levels deeper than 0.1 eV were 0.3 eV from measured ones on average, and anion vacancies' 0.5 eV."}, "notes": ["At a charge of 0 or above, the vacancy's holes can bond the anions around it in many ways. So further starting structures brought those anions together, or moved one towards the empty site. The most promising new structures, if any, were also relaxed in r²SCAN+rVV10, and count where it finds them clearly lower. A still lower one isn't ruled out.", "A shallow level's depth isn't the hybrid's own, since the model takes its mass and permittivity from the study in r²SCAN.", "The remaining notes are on the crystal's structure and ground state.", "Without spin–orbit coupling, the gap in r²SCAN+rVV10 of a compound of Pb, Bi or Po can be far wider than the real one, as it is in PbTe and Bi₂Te₃.", "With spin–orbit coupling a gap in r²SCAN+rVV10 is usually too narrow, so it needn't be nearer the real one than the gap without."], "caution": "Some of these results are doubtful; see the notes after them.", "structure": {"cell": {"a": 4.534, "c": 22.218}, "sites": [["Pb", "3a", 0, 0, 0], ["Sn", "3b", 0, 0, 0.5], ["Te", "6c", 0, 0, 0.2473]], "relaxed_in": "r²SCAN+rVV10", "starting_structure": "a calculated one from the Materials Project"}, "values": {"host_band_gap_eV": 0.66, "stable_charges": [0, -1, -2], "transition_levels": [{"charges": "0/-1", "above_valence_band_eV": 0.0, "below_conduction_band_eV": 0.66, "kind": "shallow acceptor"}, {"charges": "-1/-2", "above_valence_band_eV": 0.0, "below_conduction_band_eV": 0.66, "kind": "shallow acceptor"}]}, "ground_state": {"method": "r²SCAN+rVV10", "program": "our DFT code", "energy_above_hull_meV_per_atom": 5, "magnetic_order": "none"}, "notes_on_the_results": {"notes": ["Charges from +2 to −2 were calculated, in a supercell of 48 atoms whose images lie 12.0 Å apart. There, at one mean-value k-point, away from Γ, VASP relaxed twelve defect structures with PBEsol, and then, with r²SCAN+rVV10, the best at each charge that the defect held. A relaxation stops, often at its first step in the second functional, once it is predicted to gain under 4 meV more in the first or 8 meV in the second, and that gain is counted. One that runs out of steps may have up to 50 meV left. The size correction (after Kumagai and Oba) uses a static permittivity taken as over 200. In our DFT code's perturbation theory with r²SCAN a polar vibration is too near zero in frequency to fix the permittivity, and that vibration is taken as real and very soft.", "VASP then ran HSE06 on two of the defect's structures and on the perfect cell, with the atoms held. Those are the states that were stable in r²SCAN or might become so, and the hybrid hasn't tested any other charge. The valence-band top is the perfect cell's highest level, moved by r²SCAN's step from its k-point to the true top, and the gap of 0.7 eV is HSE06's by our DFT code. Spin–orbit coupling is left out, and may narrow that gap by up to about 1 eV.", "As the Fermi level rises through the gap, the defect's charge goes from 0 to −1, then −2. (0/−1) is shallow: no deeper state of its hole was found, and a hydrogen-like model with a calculated band mass of 0.096 free-electron masses binds it by under 0.01 eV. (−1/−2) is shallow: no deeper state of its hole was found, and a hydrogen-like model with a calculated band mass of 0.096 free-electron masses binds it by under 0.01 eV. No positive state was found to be stable in the gap.", "Counting from the valence-band top, the study from r²SCAN+rVV10's energies, in the same gap, has (0/−1) shallow, under 0.01 eV from the valence-band top by a hydrogen-like model; (−1/−2) shallow, under 0.01 eV from the valence-band top by a hydrogen-like model.", "At a charge of −2, its 6 nearest Te (at first 3.24 Å away) move about 0.05 Å inwards.", "In HSE06 some of the charge is in a band at a charge of −1, so that state is left out.", "These further numbers aren't settled. A state at a charge of −1 isn't counted, since some of the charge is in a band. If it is counted, then by HSE06's own states, at −1 and −2, (−1/−2) lies 0.20 eV inside the valence band. The energy of so spread a hole depends on the cell. At its one k-point, the perfect crystal's highest filled level lies 0.34 eV below the valence-band top, and the hole gains up to 0.08 eV by exchange with itself."]}, "run_times": {"this_property": ["Our DFT code, r²SCAN single point, 2 runs (4 atoms): 4 s (64 k-points) and 7 s (256 k-points) on 4 vCPUs.", "Our DFT code, r²SCAN single point with band energies, 3 runs (4 atoms, 196 k-points): from 6 s (bands at 16 k-points) to 9 s (bands at 4 k-points) on 4 vCPUs, summing to 22 s.", "Our DFT code, HSE06 single point with band energies (4 atoms, 108 k-points, bands at 1 k-point): 13 s on 16 vCPUs (AMD EPYC).", "Our DFT code, r²SCAN DFPT Γ-point phonons, permittivity and Born charges with their ground state (4 atoms, 256 k-points, 1,372-point k-mesh for the density and further k-points of its own for the field's response): 5.5 min on 4 vCPUs (Intel Xeon Platinum 8259CL).", "Our DFT code, r²SCAN DFPT Γ-point phonons with their ground state (4 atoms, 1,323 k-points): 79 s on 4 vCPUs (AMD EPYC 9R45).", "pydefect, finite-size charge corrections, 10 runs: 2 to 3 s each on 4 vCPUs, summing to 21 s.", "Its runs, timed or not, include those on the perfect crystal, and the semilocal search for the defect's structures."]}}